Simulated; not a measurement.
{"step": "CHCOH* → CCOH* + H*", "face": "RuAl(110)", "about": "Part of a network of reactions for the thermal atomic layer deposition of RuAl on itself. The slab was cut from the crystal at rev-vdW-DF2's lattice (a = 2.993 Å), and is 6.3 Å thick, with its lowest 50% of atoms held and Al and Ru outermost. In rev-vdW-DF2 its surface energy is 42% above that of the lowest face that was tried, (100), at chemical potentials midway between those of the film's equilibria with its two neighbouring solids. In rev-vdW-DF2's tests of this slab with Cl, CO and an adatom, a finer k-mesh than the energies' moved an energy of adsorption by up to 0.007 eV (0.4%), a wider cell (where the site was the same) by 0.01 eV (0.6%), and more held layers by 0.05 eV (2.7%), where the percentages are of those energies' mean size. The clean slab has no moment in rev-vdW-DF2, but r²SCAN+rVV10 has a magnetic state that is 1 meV an atom lower, which isn't used.", "method": "Plane-wave PAW DFT in our DFT code. rev-vdW-DF2 made the structures and vibrations, from starts that learned potentials proposed, and r²SCAN+rVV10, optB88-vdW and RPBE are single points on those structures. optB88-vdW is close kin to rev-vdW-DF2, so their agreement shows little, and RPBE has no dispersion, so it binds large fragments too weakly. A star marks what is adsorbed. Each fragment is alone in its cell on a clean face, where a film that grows is crowded and rough. Energies are electronic, with no zero-point energy unless they say so. The slab is Al32Ru32, with its lowest 32 atoms held, in a cell of 1.01 nm² by 22.5 Å, with a dipole correction. Its k-mesh is 2×2 shifted for structures and 3×3 for energies, which are extrapolated from a Gaussian smearing of 0.2 eV. Each energy had a search for lower electronic states. rev-vdW-DF2's also tested for a magnet, and the other methods have spin only where it found one. Wavenumbers are with the slab held still, so by the reduced mass the stretch of a bond to one of its atoms is too low, by up to about half where that atom is much the lighter. Reactants and products are each at their lowest found, and apart, from runs that aren't among those timed here. Free molecules and solids were relaxed in rev-vdW-DF2 too, in cells and meshes of their own, and each method has one cutoff for them and the slab. Atoms count as bonded within 1.22 times the sum of their covalent radii plus 0.1 Å, and hollows of different stacking aren't told apart.", "search": "The learned potential PET-MAD began 18 scans and 40 guesses with the bonds half made, and refined the lowest, which it also tried at 24 other places. Another learned potential climbed from 32 copies of the lowest tops. DFT tried 2 of the lowest paths, and a lower one may exist. Moves between sites and conformers are taken to be faster than the step. One calculator jumped between all these structures, which is the likely cause of any warning on its trajectory's energy.", "known_errors": ["Against 15 barriers of small molecules on Ru, Rh, Ir and NiAl, derived from measurements (three are those of functionals that match molecular beams, one of them RPBE), the mean absolute error was 0.41 eV (46% of the mean size) in rev-vdW-DF2, 0.50 (55%) in r²SCAN+rVV10, 0.35 (39%) in optB88-vdW and 0.16 (18%) in RPBE. On average rev-vdW-DF2 put the 7 from the gas 0.56 eV (77%) too low, the 5 splittings on the surface 0.29 eV (31%) too low and the 3 recombinations 0.28 eV (22%) too high. In rev-vdW-DF2, 29 differences between them of over 0.2 eV (0.87 on average) were 58% off, and 86% had the right sign. So rev-vdW-DF2 missed our pass mark (0.2 eV and 25%, with differences under 50% off and 85% right in sign). RPBE met it. Trends between faces are barely tested. No measured case had a halogen, a precursor or a large ligand, or was on Mo or a silicide.", "A random 162 steps were searched again on PET-MAD alone, about three times as hard and from another seed. In rev-vdW-DF2 its top was over 0.1 eV lower (about 14% of a typical barrier) in 24, and that much higher in 11. Only 10 of the lower ones were converged saddles that lead to the products, and those were at most 0.5 eV lower.", "As a test of the program alone, VASP made r²SCAN+rVV10 single points on the same structures for 1099 steps of smaller fragments without spin. Its barriers differed from our DFT code's by a mean 0.004 eV (0.6% of their mean size), and by at most 0.03."], "outcome": "The top is a saddle that was converged on DFT's forces, with a negative curvature along its mode. DFT relaxations from its two sides gave the structures before and after it. Those could stop at 0.05 eV/Å, so either may be a shelf and no true minimum.", "top_above_the_reactants_eV": {"rev-vdW-DF2": 0.93, "r²SCAN+rVV10": 0.97, "optB88-vdW": 0.99, "RPBE": 0.85, "range": "0.14 eV, 15% of their mean size (0.06 eV without RPBE)"}, "top_above_the_free_molecule_eV": {"rev-vdW-DF2": -2.49, "r²SCAN+rVV10": -2.77, "optB88-vdW": -2.3, "RPBE": -1.72, "range": "1.05 eV, 45% of their mean size (0.47 eV without RPBE)", "signs": "agree"}, "reaction_energy_eV": {"rev-vdW-DF2": 0.24, "r²SCAN+rVV10": 0.17, "optB88-vdW": 0.3, "RPBE": 0.14, "range": "0.16 eV, 75% of their mean size (0.13 eV without RPBE)", "signs": "agree"}, "rates": {"about": "By transition-state theory, at kT/h over the highest in free energy of the top and the two sides, with no tunnelling, diffusion or count of equivalent paths. Where two fragments meet, a constant is per site, and is to be multiplied by both coverages. The adsorbate's atoms vibrate harmonically on a rigid slab, with imaginary modes and those under 50 cm⁻¹ raised to that, which understates the entropy of what is loosely bound.", "°C": [200, 300, 400], "forward": {"rev-vdW-DF2_zero_point_change_to_the_top_eV": -0.15, "rev-vdW-DF2_prefactor_over_the_top_at_300_°C_per_s": "4.6e+13", "log10_rate_constant_per_s": {"rev-vdW-DF2": [5.3, 6.8, 7.9], "r²SCAN+rVV10": [4.8, 6.4, 7.6], "optB88-vdW": [4.6, 6.2, 7.4], "RPBE": [6.1, 7.5, 8.5], "range": [1.5, 1.3, 1.1], "range_without_RPBE": [0.7, 0.6, 0.5]}}, "backward": {"rev-vdW-DF2_zero_point_change_to_the_top_eV": -0.03, "rev-vdW-DF2_prefactor_over_the_top_at_300_°C_per_s": "9.3e+12", "log10_rate_constant_per_s": {"rev-vdW-DF2": [5.9, 7.2, 8.1], "r²SCAN+rVV10": [4.7, 6.2, 7.3], "optB88-vdW": [5.9, 7.2, 8.1], "RPBE": [5.7, 7.0, 7.9], "range": [1.2, 1.0, 0.8], "range_without_RPBE": [1.2, 1.0, 0.8]}}, "from_the_gas": {"about": "Of an ideal gas that is trapped at every collision, and then either leaves or takes this step, on 15 sites a nm².", "collisions_per_site_and_s_at_10_Pa": [12000.0, 11000.0, 10000.0], "log10_chance_per_collision": {"rev-vdW-DF2": [0.0, 0.0, 0.0], "r²SCAN+rVV10": [0.0, 0.0, 0.0], "optB88-vdW": [0.0, 0.0, 0.0], "RPBE": [0.0, 0.0, 0.0], "range": [0.0, 0.0, 0.0], "range_without_RPBE": [0.0, 0.0, 0.0]}}}, "in_rev-vdW-DF2": {"apart": {"CHCOH*": "C to 1 Al and 2 Ru (×2)", "CCOH*": "C to 1 Al and 2 Ru; C to 1 Ru", "H*": "H to 2 Ru"}, "along_the_path": {"before": {"eV_against_the_top_on_the_structures_mesh": -0.97, "parting_C1–H2_Å": 1.1, "bonded": "C to 1 Al and 2 Ru (×2)"}, "top": {"eV_against_the_top_on_the_structures_mesh": 0.0, "parting_C1–H2_Å": 1.51, "bonded": "C to 1 Al and 2 Ru; H to 1 Ru; C to 1 Ru"}, "after": {"eV_against_the_top_on_the_structures_mesh": -0.71, "parting_C1–H2_Å": 2.94, "bonded": "C to 1 Al and 2 Ru; H to 2 Ru; C to 1 Ru"}}, "at_the_top": {"bonds_to_the_slab_Å": {"C1–Ru(s)": [1.93, 2.13], "C1–Al(s)": [2.29], "H2–Ru(s)": [1.7], "C3–Ru(s)": [1.99]}, "own_bonds_Å": {"C1–C3": 1.35, "C3–O4": 1.32, "O4–H5": 0.98}, "bader_charge_e": -0.71, "bader_charges_e": {"C1": -0.62, "H2": -0.01, "C3": 0.42, "O4": -1.07, "H5": 0.58}, "work_function_eV": {"clean": 4.91, "with_it": 4.66}, "d_band_centre_of_the_bonded_atoms_when_clean_eV": -0.83, "largest_move_of_a_slab_atom_Å": 0.16, "wavenumbers_cm-1": "842i 51 148 159 326 343 394 407 545 656 1063 1237 1563 1731 3588", "structure_Å": "C1 0.00 0.00 1.41; H2 -0.44 -1.39 1.82; C3 0.76 0.95 2.02; O4 0.89 1.39 3.26; H5 1.53 2.13 3.26; Al(s) -1.41 1.10 0.00; Ru(s) -0.43 -1.37 0.12; Ru(s) 1.30 1.06 0.10"}}, "notes": ["No barrier was sought between the gas and its adsorbed state."], "run_times": ["a search for a fragment's poses with the learned potential PET-MAD (69 atoms): 364 s on 16 vCPUs (AMD EPYC).", "a search for a step's saddles with the learned potential PET-MAD (69 atoms): 461 s on 16 vCPUs (Intel Xeon).", "rev-vdW-DF2 search for a saddle and its ends in our DFT code, with the learned potential PET-MAD choosing the steps, 2 runs (69 atoms): 518 to 675 s each on 16 vCPUs (Intel Xeon).", "rev-vdW-DF2 relaxation of a slab in our DFT code (64 atoms): 22 s on 16 vCPUs (AMD EPYC).", "rev-vdW-DF2 single point on a slab in our DFT code, with a search for lower electronic states, 3 runs (64 to 69 atoms): 40 to 566 s each on 16 vCPUs (Intel Xeon).", "r²SCAN+rVV10 single point on a slab in our DFT code, with a search for lower electronic states, 2 runs (64 to 69 atoms): 60 to 146 s each on 16 vCPUs (AMD EPYC).", "optB88-vdW single point on a slab in our DFT code, with a search for lower electronic states, 2 runs (64 to 69 atoms): 61 to 103 s each on 16 vCPUs (Intel Xeon).", "RPBE single point on a slab in our DFT code, with a search for lower electronic states, 2 runs (64 to 69 atoms): 22 to 36 s each on 16 vCPUs (Intel Xeon).", "searches for saddles and their ends with a learned potential, and not DFT (69 atoms): 10 s on one shared H100.", "rev-vdW-DF2 force constants of an adsorbate by finite differences in our DFT code (69 atoms): 777 s on 16 vCPUs (Intel Xeon)."]}